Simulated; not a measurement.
{"material": "Ag(111) on LaOBr(001) (matlockite structure)", "family": "metal films on oxides and halides", "design": {"metal": "Ag(111)", "substrate": "LaOBr(001)"}, "interface": "Ag(111) on LaOBr(001) (matlockite structure)", "metal_structure": "fcc", "model": "A clean film on a clean face, at 0 K. It is strained to a common cell with at least six of its atoms to a layer, and never to a smaller one or a multiple of that, even where the two lattices match, so it usually meets the face at many different sites. The work of adhesion is the work to part them, or twice the metal's surface energy if that is less. The contact angle follows from it by the Young–Dupré equation.", "method": "r²SCAN+rVV10 with PAW, in the DFT code. The learned potential PET-MAD searched for the face's reconstruction and the film's placing, and DFT relaxed the lowest that it found, with the ceramic's lower half held and the film's outer layers rigid. There is no dipole correction. Each material's crystal, the ceramic's surface energy and the metal's were calculated once beforehand, and aren't among this design's timed runs. The crystals are from the DFT code, and a surface energy whose method isn't given above is from the DFT code.", "check_against_measurements": {"summary": "The work of adhesion was compared with published wetting, mostly read at second hand (Harding 1970, Ogino 1973, Li 1992, Gladkikh 2015, and others). Nearly all is of liquid drops, whose works were divided by 0.78, the median ratio of the liquids' measured tensions to the calculated surface energies. On 46 pairs, changes were 0.73 J/m² off, against 0.84 for predicting none, but changes of substrate alone were no better than predicting none, and Fe, Co and Ni on silica came out about 1 J/m² too low. So the least change is supported only for a change of metal. A single contact angle, fitted to all pairs, does better, at 0.60. Pairs that reacted in the laboratory were left out, though some are allowed here, such as Ti on MgO. The angle was not scored, and the height and the barrier are unchecked. Three pairs that were found later, on Y₂O₃ and BaTiO₃, were missed by 0.4 to 0.6 J/m², and leave those figures nearly as they are. Only 16 of the listed crystals were compared, so the rest are unchecked, as are films of Sb, Bi and compounds.", "properties": {"work of adhesion": {"bar": "missed, with an error in a change of 0.73 J/m² where at most 0.45 was allowed, and 73% of signs right where 80% were needed", "least_change_taken_as_resolved": "0.8 J/m²"}}, "failed": {"a work of adhesion's change between two substrates": "an error in a change of 0.68 J/m², against a bar of 0.45 and 0.60 for predicting no change"}}, "work_of_adhesion_J_per_m2": 0.37, "work_to_part_J_per_m2": 0.37, "work_to_part_before_sides_relax_J_per_m2": 0.37, "work_to_part_by_PET_MAD_J_per_m2": 0.15, "given_back_as_sides_relax_J_per_m2": {"film": 0.0, "ceramic": 0.0}, "contact_angle_degrees": 134, "metal_surface_energy_J_per_m2": 1.24, "ceramic_surface_energy_mean_of_both_faces_J_per_m2": 0.23, "first_layer_above_highest_ceramic_atom_angstrom": 3.06, "first_layer_to_nearest_ceramic_atom": {"Ag–Br": {"least_angstrom": 3.08, "mean_angstrom": 3.48, "film_atoms": 12, "film_atoms_near_the_least": 5, "near_means_within_angstrom": 0.35}, "Ag–La": {"least_angstrom": 4.65, "mean_angstrom": 4.9, "film_atoms": 12, "film_atoms_near_the_least": 10, "near_means_within_angstrom": 0.35}, "Ag–O": {"least_angstrom": 5.82, "mean_angstrom": 5.96, "film_atoms": 12, "film_atoms_near_the_least": 12, "near_means_within_angstrom": 0.35}}, "in_the_top_angstrom_of_a_cell_of_the_bare_face": "1 Br", "area_angstrom2": 85.8, "film_principal_strains": [0.0167, -0.0217], "angle_as_laid_between_film_shortest_in_plane_bond_and_face_shortest_repeat_degrees": 14.0, "k_mesh": [5, 2, 1], "electron_barrier_with_HSE06_edges_eV": 1.31, "ceramic_HSE06_gap_on_its_mesh_eV": 5.19, "barrier_range_over_the_middle_atoms_eV": 0.05, "barrier_definition": "The bulk's HSE06 conduction edge, lined up on the electrostatic potential at the slab's middle atoms, less the slab's r²SCAN+rVV10 Fermi level. The range is the span of those atoms' line-ups. That span is between single sites of a thin, relaxed slab, and isn't the mean's error. In 173 test designs the innermost atoms alone moved the mean by at most about 0.25 eV.", "crystals": ["LaOBr is indexed in P4/nmm, with a = 4.143 Å, c = 7.410 Å, as DFT relaxed it. It started from the Crystallography Open Database's entry 1530049, which PET-MAD relaxed first."], "structure_relaxed_by_PET_MAD": {"cell_angstrom": [[4.143, 4.143, 0.0], [-12.43, 8.287, 0.0], [0.0, 0.0, 34.129]], "elements": ["Br", "Br", "Br", "Br", "Br", "La", "La", "La", "La", "La", "O", "O", "O", "O", "O", "O", "O", "O", "O", "O", "La", "La", "La", "La", "La", "Br", "Br", "Br", "Br", "Br", "Br", "Br", "Br", "Br", "Br", "La", "La", "La", "La", "La", "O", "O", "O", "O", "O", "O", "O", "O", "O", "O", "La", "La", "La", "La", "La", "Br", "Br", "Br", "Br", "Br", "Ag", "Ag", "Ag", "Ag", "Ag", "Ag", "Ag", "Ag", "Ag", "Ag", "Ag", "Ag", "Ag", "Ag", "Ag", "Ag", "Ag", "Ag", "Ag", "Ag", "Ag", "Ag", "Ag", "Ag", "Ag", "Ag", "Ag", "Ag", "Ag", "Ag", "Ag", "Ag", "Ag", "Ag", "Ag", "Ag", "Ag", "Ag", "Ag", "Ag", "Ag", "Ag", "Ag", "Ag", "Ag", "Ag", "Ag", "Ag"], "positions_angstrom": [[-6.217, 8.285, 5.5], [-2.073, 4.141, 5.5], [-2.073, 8.285, 5.5], [-10.36, 8.285, 5.5], [2.07, 4.141, 5.5], [-8.289, 10.357, 7.087], [-4.145, 6.213, 7.087], [-8.289, 6.213, 7.087], [-0.002, 2.07, 7.087], [-0.002, 6.213, 7.087], [-8.289, 8.285, 8.278], [-4.146, 4.142, 8.278], [-4.146, 8.285, 8.278], [4.141, 4.142, 8.278], [-0.002, 4.142, 8.278], [-6.217, 10.357, 8.278], [-2.074, 6.214, 8.278], [-6.217, 6.214, 8.278], [2.07, 2.07, 8.278], [-2.074, 2.07, 8.278], [-6.217, 8.285, 9.472], [-2.074, 4.142, 9.472], [-2.074, 8.285, 9.472], [-10.36, 8.285, 9.472], [2.07, 4.142, 9.472], [-8.287, 10.359, 10.97], [-4.143, 6.215, 10.97], [-8.287, 6.215, 10.97], [0.0, 2.072, 10.97], [0.0, 6.215, 10.97], [-6.217, 8.289, 13.085], [-2.062, 4.134, 13.085], [-6.211, 4.14, 13.076], [-10.359, 8.288, 13.092], [2.079, 4.136, 13.092], [-8.284, 10.357, 14.564], [-4.137, 6.21, 14.533], [-8.285, 6.214, 14.544], [0.008, 2.064, 14.565], [0.009, 6.207, 14.544], [-8.279, 8.28, 15.791], [-4.134, 4.14, 15.773], [-4.134, 8.281, 15.77], [4.152, 4.138, 15.802], [0.011, 4.142, 15.791], [-6.204, 10.355, 15.79], [-2.064, 6.21, 15.772], [-6.205, 6.21, 15.769], [2.081, 2.066, 15.802], [-2.066, 2.064, 15.79], [-6.2, 8.276, 16.942], [-2.07, 4.145, 16.942], [-2.064, 8.283, 16.937], [-10.346, 8.278, 16.969], [2.075, 4.143, 16.971], [-8.268, 10.341, 18.584], [-4.138, 6.21, 18.566], [-8.256, 6.185, 18.574], [0.0, 2.07, 18.578], [-0.012, 6.228, 18.575], [-0.29, 6.525, 21.514], [-7.88, 16.193, 21.52], [-3.046, 7.222, 21.495], [1.79, 8.588, 21.522], [-9.959, 14.114, 21.518], [-6.508, 10.679, 21.517], [-1.682, 12.059, 21.522], [-0.988, 9.28, 21.494], [-9.278, 11.37, 21.507], [-4.446, 12.742, 21.516], [-3.746, 9.98, 21.509], [-7.188, 13.423, 21.504], [0.209, 8.094, 23.892], [-11.531, 13.622, 23.901], [-2.554, 8.789, 23.879], [-1.86, 6.025, 23.893], [-9.453, 15.687, 23.899], [-6.005, 12.239, 23.894], [-5.311, 9.476, 23.898], [-0.474, 10.852, 23.892], [-8.764, 12.926, 23.896], [-8.074, 10.164, 23.903], [-3.242, 11.546, 23.897], [-6.692, 14.998, 23.896], [0.717, 9.659, 26.276], [1.407, 6.896, 26.276], [-2.046, 10.349, 26.276], [-1.355, 7.587, 26.276], [-0.664, 4.825, 26.276], [-5.498, 13.802, 26.276], [-4.808, 11.04, 26.276], [-4.117, 8.278, 26.276], [-8.261, 14.493, 26.276], [-7.57, 11.73, 26.276], [-6.88, 8.968, 26.276], [-10.332, 12.421, 26.276], [-0.204, 6.436, 28.629], [-7.8, 16.104, 28.629], [-2.966, 7.127, 28.629], [1.868, 8.508, 28.629], [-9.872, 14.032, 28.629], [-6.419, 10.579, 28.629], [-1.585, 11.961, 28.629], [-0.894, 9.198, 28.629], [-9.181, 11.27, 28.629], [-4.347, 12.651, 28.629], [-3.657, 9.889, 28.629], [-7.11, 13.342, 28.629]]}, "structure_relaxed_by_DFT": {"cell_angstrom": [[4.143, 4.143, 0.0], [-12.43, 8.287, 0.0], [0.0, 0.0, 34.129]], "elements": ["Br", "Br", "Br", "Br", "Br", "La", "La", "La", "La", "La", "O", "O", "O", "O", "O", "O", "O", "O", "O", "O", "La", "La", "La", "La", "La", "Br", "Br", "Br", "Br", "Br", "Br", "Br", "Br", "Br", "Br", "La", "La", "La", "La", "La", "O", "O", "O", "O", "O", "O", "O", "O", "O", "O", "La", "La", "La", "La", "La", "Br", "Br", "Br", "Br", "Br", "Ag", "Ag", "Ag", "Ag", "Ag", "Ag", "Ag", "Ag", "Ag", "Ag", "Ag", "Ag", "Ag", "Ag", "Ag", "Ag", "Ag", "Ag", "Ag", "Ag", "Ag", "Ag", "Ag", "Ag", "Ag", "Ag", "Ag", "Ag", "Ag", "Ag", "Ag", "Ag", "Ag", "Ag", "Ag", "Ag", "Ag", "Ag", "Ag", "Ag", "Ag", "Ag", "Ag", "Ag", "Ag", "Ag", "Ag", "Ag"], "positions_angstrom": [[-6.217, 8.285, 5.5], [-2.073, 4.141, 5.5], [-2.073, 8.285, 5.5], [-10.36, 8.285, 5.5], [2.07, 4.141, 5.5], [-8.289, 10.357, 7.087], [-4.145, 6.213, 7.087], [-8.289, 6.213, 7.087], [-0.002, 2.07, 7.087], [-0.002, 6.213, 7.087], [-8.289, 8.285, 8.278], [-4.146, 4.142, 8.278], [-4.146, 8.285, 8.278], [4.141, 4.142, 8.278], [-0.002, 4.142, 8.278], [-6.217, 10.357, 8.278], [-2.074, 6.214, 8.278], [-6.217, 6.214, 8.278], [2.07, 2.07, 8.278], [-2.074, 2.07, 8.278], [-6.217, 8.285, 9.472], [-2.074, 4.142, 9.472], [-2.074, 8.285, 9.472], [-10.36, 8.285, 9.472], [2.07, 4.142, 9.472], [-8.287, 10.359, 10.97], [-4.143, 6.215, 10.97], [-8.287, 6.215, 10.97], [0.0, 2.072, 10.97], [0.0, 6.215, 10.97], [-6.216, 8.288, 13.018], [-2.071, 4.143, 13.017], [-6.216, 4.144, 13.017], [-10.359, 8.287, 13.019], [2.072, 4.143, 13.018], [-8.287, 10.359, 14.509], [-4.144, 6.216, 14.505], [-8.288, 6.216, 14.508], [-0.0, 2.072, 14.508], [-0.0, 6.215, 14.506], [-8.287, 8.287, 15.707], [-4.144, 4.144, 15.702], [-4.144, 8.287, 15.703], [4.143, 4.144, 15.705], [-0.0, 4.144, 15.705], [-6.215, 10.359, 15.706], [-2.072, 6.216, 15.702], [-6.215, 6.216, 15.703], [2.072, 2.072, 15.705], [-2.072, 2.072, 15.705], [-6.214, 8.286, 16.894], [-2.073, 4.145, 16.893], [-2.072, 8.287, 16.892], [-10.36, 8.288, 16.896], [2.072, 4.143, 16.894], [-8.289, 10.361, 18.451], [-4.144, 6.215, 18.454], [-8.282, 6.21, 18.44], [0.0, 2.072, 18.45], [-0.005, 6.22, 18.439], [-0.284, 6.513, 21.494], [-7.875, 16.18, 21.512], [-3.039, 7.206, 21.508], [1.795, 8.577, 21.524], [-9.952, 14.104, 21.512], [-6.496, 10.658, 21.512], [-1.671, 12.043, 21.522], [-0.977, 9.269, 21.508], [-9.268, 11.354, 21.506], [-4.43, 12.725, 21.51], [-3.73, 9.959, 21.495], [-7.178, 13.407, 21.51], [0.214, 8.084, 23.854], [-11.527, 13.614, 23.856], [-2.55, 8.78, 23.851], [-1.854, 6.016, 23.854], [-9.448, 15.679, 23.858], [-5.998, 12.229, 23.855], [-5.305, 9.469, 23.856], [-0.471, 10.845, 23.857], [-8.76, 12.92, 23.856], [-8.071, 10.158, 23.858], [-3.239, 11.536, 23.856], [-6.69, 14.99, 23.856], [0.708, 9.667, 26.187], [1.399, 6.905, 26.187], [-2.054, 10.358, 26.187], [-1.364, 7.595, 26.187], [-0.673, 4.833, 26.187], [-5.507, 13.811, 26.187], [-4.816, 11.048, 26.187], [-4.126, 8.286, 26.187], [-8.269, 14.501, 26.187], [-7.579, 11.739, 26.187], [-6.888, 8.977, 26.187], [-10.341, 12.429, 26.187], [-0.213, 6.444, 28.54], [-7.809, 16.112, 28.54], [-2.975, 7.135, 28.54], [1.859, 8.516, 28.54], [-9.881, 14.041, 28.54], [-6.428, 10.588, 28.54], [-1.594, 11.969, 28.54], [-0.903, 9.207, 28.54], [-9.19, 11.278, 28.54], [-4.356, 12.66, 28.54], [-3.665, 9.897, 28.54], [-7.118, 13.35, 28.54]]}, "run_times": ["search of a film's placings with PET-MAD (108 atoms): 69 s on 16 vCPUs (AMD EPYC).", "r²SCAN+rVV10 relaxation of a slab, 5 runs (48 to 108 atoms): 25 to 274 s each on 16 vCPUs (AMD EPYC, Intel Xeon).", "r²SCAN+rVV10 relaxation of a joined cell (108 atoms): 893 s on 16 vCPUs (Intel Xeon).", "r²SCAN+rVV10 relaxation of a bare slab, 2 runs (60 atoms): 74 to 135 s each on 16 vCPUs (AMD EPYC, Intel Xeon).", "r²SCAN+rVV10 relaxation of a bare film in the DFT code, 2 runs (48 atoms): 93 to 163 s each on 16 vCPUs (AMD EPYC, Intel Xeon).", "r²SCAN+rVV10 single point of a crystal (6 atoms): 7 s on 16 vCPUs (AMD EPYC).", "HSE06 single point of a crystal (6 atoms): 12 s on 16 vCPUs (AMD EPYC).", "r²SCAN+rVV10 single point of a joined cell (108 atoms): 155 s on 16 vCPUs (AMD EPYC)."]}